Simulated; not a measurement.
{"formula": "PrNd2Pm3N6", "space_group": "C2/m", "property": "relaxed structure and formation energy", "method": {"name": "r²SCAN", "program": "our DFT code", "known_error": "On compounds of trivalent lanthanides with 4f in the core in our tests, it missed measured volumes by 1.5% and five formation enthalpies by 0.1 eV per atom on average. Its competing phases and elements may have used any of our builds. Put on one zero, their energies agreed within 0.13 meV per atom in nine of ten, but about one magnetic run in fifty ended in another state."}, "notes": ["A learned potential took the relaxation's first steps, and DFT finished it. No distortion of lower symmetry was looked for, except any that an order of spins or orbitals brings, so the crystal may be unstable against one.", "The hull is built from a list of measured and predicted phases of these elements, in the same method. Most of those were relaxed by a learned potential and then loosely by DFT, which in a few left the potential's cell as it was.", "The density takes Pm's mass number as 145.", "A label such as Pm1 counts that element's sites, in the structure's order.", "Our list of phases has no other structure of this formula, so none was compared.", "Pr, Nd and Pm are calculated as trivalent, with their 4f electrons held in the core, so those moments and levels are left out. Their PAW files are pslibrary's, regenerated with an added f projector that was set by agreement with VASP.", "Holding 4f in the core leaves false steps in formation energy from one lanthanide to the next. The energy above the hull mostly cancels these steps. A frozen 4f shell overstates the lanthanides' contraction. In our r²SCAN tests against measured cells, insulators' volumes were typically 2% too large with Pr or Nd and 1 to 2% too small with Dy to Tm, against 0.5% too large with Y, La or Lu.", "Promethium has no stable isotope, so this crystal is radioactive."], "caution": "Some of these results are doubtful; see the notes after them.", "structure": {"cell": {"a": 15.839, "b": 3.634, "c": 7.268, "beta": 103.27}, "sites": [["Pr", "2a", 0, 0, 0], ["Nd", "4i", 0.3331, 0, 0.6661], ["Pm", "2c", 0, 0, 0.5], ["Pm", "4i", 0.3329, 0, 0.167], ["N", "4i", 0.1665, 0, 0.5847], ["N", "4i", 0.1681, 0, 0.0827], ["N", "4i", 0.4996, 0, 0.2534]], "relaxed_in": "r²SCAN", "before_relaxation": {"source": "a calculated one from the Alexandria database", "space_group": "C2/m", "cell": {"a": 15.863, "b": 3.641, "c": 7.282, "beta": 103.28}, "sites": [["Pr", "2a", 0, 0, 0], ["Nd", "4i", 0.3331, 0, 0.6661], ["Pm", "2c", 0, 0, 0.5], ["Pm", "4i", 0.333, 0, 0.1668], ["N", "4i", 0.1664, 0, 0.5845], ["N", "4i", 0.1681, 0, 0.0823], ["N", "4i", 0.4996, 0, 0.2532]]}}, "values": {"formation_energy_eV_per_atom": -1.614, "energy_above_hull_meV_per_atom": 1, "band_gap_eV": 0.13, "gap_is_direct": false, "least_direct_gap_eV": 0.24, "density_g_per_cm3": 7.73, "volume_Å3_per_atom": 16.96, "magnetic_order_without_4f_moments": "none", "dimensions_of_bonding": 3, "is_polar": false, "nearest_neighbours_Å": {"Pm–N": 2.54, "Nd–N": 2.57, "Pr–N": 2.59}, "neighbours": {"Pr": "6 N at 2.59 Å, 2 Pr at 3.63 Å, 6 Pm (2 at 3.63 and 4 at 3.64 Å) and 4 Nd at 3.64 Å [PrN₆ octahedron]", "Nd": "6 N (3 at 2.57 and 3 at 2.58 Å), 4 Nd (2 at 3.62 and 2 at 3.63 Å), 6 Pm (3 at 3.63 and 3 at 3.64 Å) and 2 Pr at 3.64 Å [NdN₆ octahedron]", "Pm1 and Pm2": "6 N at 2.54 to 2.57 Å, 6 Pm at 3.63 to 3.64 Å, 2 Pr at 3.63 to 3.64 Å and 4 Nd at 3.63 to 3.64 Å [PmN₆ octahedron]", "N1": "3 Pm (2 at 2.56 and 1 at 2.57 Å) and 3 Nd at 2.57 Å", "N2": "3 Pm (1 at 2.54 and 2 at 2.57 Å), 2 Nd at 2.58 Å and 1 Pr at 2.59 Å", "N3": "3 Pm (2 at 2.55 and 1 at 2.57 Å), 1 Nd at 2.58 Å and 2 Pr at 2.59 Å"}, "lowest_mixture_of_other_formulas": [{"formula": "PmN", "space_group": "Fm-3m", "share_of_atoms": 0.333, "formation_energy_eV_per_atom": -1.671, "structure_is_from": "the Materials Project"}, {"formula": "NdPmN2", "space_group": "R-3m", "share_of_atoms": 0.333, "formation_energy_eV_per_atom": -1.63, "structure_is_by_analogy": true}, {"formula": "PrNdN2", "space_group": "R-3m", "share_of_atoms": 0.333, "formation_energy_eV_per_atom": -1.545, "structure_is_by_analogy": true}], "energy_above_that_mixture_meV_per_atom": 1}, "notes_on_the_results": {"notes": ["With a gap as narrow as this crystal's, r²SCAN can put the wrong valley lowest, as it does in Ge.", "Through its 6 N, Pr shares edges with 2 Pr, 4 Nd and 6 Pm, and corners with 6 Pm. Through its 6 N, Nd shares edges with 2 Pr, 4 Nd and 6 Pm, and corners with 6 Pm. Through its 6 N, Pm1 shares edges with 2 Pr, 4 Nd and 6 Pm, and corners with 4 Pr and 2 Nd. Through its 6 N, Pm2 shares edges with 2 Pr, 4 Nd and 6 Pm, and corners with 1 Pr and 5 Nd.", "The formation energy is relative to double hcp Pr, double hcp Nd, double hcp Pm and N₂ molecules.", "No moments survive from a start with parallel spins.", "The band gap is indirect, from Γ to the zone-boundary point k = (1, 0, 0). The least direct gap lies at the zone-boundary point k = (1, 0, 0). Here k is in the reciprocal axes of the conventional cell.", "In r²SCAN, a gap as narrow as this crystal's is often half the real one, or less."]}, "run_times": {"relaxation_and_ground_state": ["The learned potential PET-OMat, first guess at the structure, which DFT may not use (12 atoms): 13 s on 4 vCPUs (AMD EPYC).", "Our DFT code, r²SCAN single point, 5 runs (12 atoms): from 14 s (80 k-points, light settings) to 36 s (192 k-points) on 4 vCPUs (Intel Xeon), summing to 2.0 min.", "Our DFT code, r²SCAN relaxation (12 atoms, 200 k-points, 6 steps): 12 s on 16 vCPUs (Intel Xeon).", "Our DFT code, r²SCAN single point with band energies, 2 runs (12 atoms, 135 k-points): 14 s (bands at 196 k-points) and 26 s (bands at 47 k-points) on 16 vCPUs (Intel Xeon).", "Our DFT code, r²SCAN single point with band energies (12 atoms, 135 k-points, bands at 12 k-points): 13 s on 4 vCPUs (Intel Xeon).", "Together these used 24 vCPU-minutes."]}}